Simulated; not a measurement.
{"formula": "ScHfCoIr", "space_group": "F-43m", "property": "magnetic ground state among collinear orders", "method": {"name": "r²SCAN", "program": "dft", "known_error": "On metals of V to Ni other than oxides and halides in our tests, it told rightly whether a magnet has a net moment or is an antiferromagnet in 82 of 96, made strong magnets' net moments 14% too large on average, and gave moments to 13 of 22 that have no magnetic order. Its competing phases and elements may have used any of our builds. Put on one zero, their energies agreed within 0.13 meV per atom in nine of ten, but about one magnetic run in fifty ended in another state."}, "notes": ["The moments are spins alone, and a site's is that within a sphere whose radius is about 0.4 of its atom's shortest bond.", "The values with spin–orbit coupling rest on a further run, with no atom moved and the spins started along c. All the others leave it out.", "The polarisation is averaged over about 0.1 eV.", "Moments that are too large can reverse the polarisation's sign, as they do in iron.", "In our tests r²SCAN made most magnetic metals' net moments too large, a few by over half. A weak moment can be several times too large, and even a large one may not be real."], "caution": "Some of these results are doubtful; see the notes after them.", "values": {"magnetic_order": "ferromagnetic", "kind_of_order_is_decided_in_this_method": true, "net_moment_μB_per_formula_unit": 1.04, "magnetisation_T": 0.18, "site_moments_μB": {"Sc": -0.12, "Hf": -0.13, "Co": 1.51, "Ir": 0.18}, "spin_polarisation_at_fermi_level_percent": 69, "with_spin_orbit": {"sizes_of_spin_moments_μB": {"Co": 1.51, "Ir": 0.17}, "net_spin_moment_μB_per_formula_unit": 1.04}, "without_it_on_the_same_k_points": {"sizes_of_spin_moments_μB": {"Co": 1.51, "Ir": 0.18}, "net_spin_moment_μB_per_formula_unit": 1.03}, "list_of_orders": [{"order": "parallel spins", "energy_meV_per_magnetic_atom": 0}, {"order": "spins opposed in 2/3 of the Co–Co pairs at 4.54 Å and none at 6.42 Å", "energy_meV_per_magnetic_atom": 30}, {"order": "spins opposed in 1/3 of the Co–Co pairs at 4.54 Å and 1/3 at 6.42 Å", "energy_meV_per_magnetic_atom": 76}, {"order": "spins opposed in 2/3 of the Co–Co pairs at 4.54 Å and 1/3 at 6.42 Å", "energy_meV_per_magnetic_atom": 93}]}, "structure": {"cell": {"a": 6.416}, "sites": [["Sc", "4a", 0, 0, 0], ["Hf", "4b", 0.5, 0.5, 0.5], ["Co", "4c", 0.25, 0.25, 0.25], ["Ir", "4d", 0.75, 0.75, 0.75]], "relaxed_in": "r²SCAN", "starting_structure": "a calculated one from the Alexandria database"}, "ground_state": {"method": "r²SCAN", "program": "dft", "energy_above_hull_meV_per_atom": 0}, "notes_on_the_results": {"notes": ["By their coarse meshes of k-points, the list's energies can be several meV off.", "This is the lowest state found from six collinear starts. The list's distances and energies, per Co, are from rougher runs with fewer k-points, on the structure relaxed from parallel spins. With the two compared states relaxed and with the full k-points, the best other state lies 36 meV per Co higher. The list leaves out further states, from +186 up."]}}